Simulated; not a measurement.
{"formula": "Sr2IrO5", "space_group": "Pnma", "property": "vacancy", "of": {"defect": "Ir vacancy", "charge": 0}, "method": {"name": "r²SCAN supercell, relaxed in a fixed cell", "program": "dft", "known_error": "In 25 pure metals the vacancy's energy was 0.3 eV from the measured one on average and up to 1.1 eV off, and five vacancies other than O's in compounds with a gap were 0.2 to 1.1 eV too low; no alloy or metallic compound was checked, and of magnetic compounds only two oxides, whose O vacancies were 0.3 and 0.9 eV too high."}, "notes": ["Only the neutral defect was calculated, though in a crystal with a gap a charged one may cost less.", "The values leave out spin–orbit coupling.", "The remaining notes are on the crystal's structure and ground state.", "With spin–orbit coupling a gap in r²SCAN is usually too narrow, so it needn't be nearer the real one than the gap without.", "The magnetic orders were compared without spin–orbit coupling, which is strong on Ir, and can change which is lowest.", "r²SCAN can choose the wrong magnetic order, or give one to a crystal that really has none."], "caution": "The crystal's structure or ground state is in some doubt; see the notes after the results.", "values": {"formation_energy_with_its_atom_put_in_its_element_eV": null, "element_as": null, "change_of_net_moment_muB": null}, "structure": {"cell": {"a": 7.161, "b": 5.487, "c": 11.016}, "sites": [["Sr", "4c", 0.0199, 0.25, 0.2136], ["Sr", "4c", 0.3316, 0.25, 0.9184], ["Ir", "4c", 0.3205, 0.25, 0.5614], ["O", "4a", 0, 0, 0], ["O", "4c", 0.2139, 0.25, 0.3971], ["O", "4c", 0.4581, 0.25, 0.7069], ["O", "8d", 0.1623, 0.0014, 0.6127]], "relaxed_in": "r²SCAN", "starting_structure": "a calculated one from the Alexandria database"}, "ground_state": {"method": "r²SCAN", "program": "dft", "energy_above_hull_meV_per_atom": 2, "magnetic_order": "antiferromagnetic"}, "notes_on_the_results": {"notes": ["Its energy isn't settled. The crystal itself has a lower form, into which the defect lets it relax. With the atom put back, the supercell of 128 atoms relaxes to 5 meV per atom under the crystal, or 0.58 eV in all. There O has moved furthest, by 0.38 Å, and to within 0.1 Å the space group is P2_12_12_1. In a supercell of 128 atoms that repeats every 13.1 Å, the calculation gave 5.88 eV for the vacancy, against fcc Ir (space group Fm-3m). The vacancy is set against the supercell relaxed without it, which lies 0.58 eV under the undistorted crystal. The cell's net moment changed by 1.00 μB. A lone vacancy's energy in this crystal may be very different, so nothing here counts as a value. A learned potential (PET-OMat) finds the crystal itself ready to distort, as DFT does, so DFT started from the undistorted crystal. There was no general search for other minima, and one may be lower. Ten further starting structures for DFT had a new bond or two between the vacancy's anions, or one anion moved into the empty site. One of the second kind gave the lowest form. Its lead over the other forms may include the crystal's own gain.", "The remaining notes are on the crystal's structure and ground state.", "The ground state's band edges weren't searched for again with spin–orbit coupling, so its gap with that may be too wide.", "Without a U, the gap in r²SCAN of a compound with moments on an open d shell can be several times too narrow."]}, "run_times": {"this_property": ["The learned potential PET-OMat, relaxations of a supercell with a vacancy (127 atoms, 1 defect position): 3.4 min on 16 vCPUs (AMD EPYC).", "r²SCAN relaxation in a fixed cell (127 atoms, 9 k-points, spin-polarised, 8 steps): 7.1 min on 16 vCPUs (Intel Xeon).", "r²SCAN single point, 3 runs (127 atoms, 9 k-points, spin-polarised): 7 to 9 s each on one H100 GPU, summing to 24 s.", "r²SCAN single point, 5 runs (spin-polarised): from 91 s (127 atoms, 9 k-points) to 7.0 min (127 atoms, 3×3×3 k-mesh) on 16 vCPUs, summing to 25 min.", "r²SCAN single point, 2 runs (32 atoms, spin-polarised): 90 s (36 k-points) and 1.7 min (108 k-points) on 4 vCPUs (Intel Xeon 6975P-C).", "r²SCAN relaxation in a fixed cell, 10 runs (9 k-points, spin-polarised): from 4.0 min (127 atoms, 10 steps) to 14 min (127 atoms, 13 steps) on 16 vCPUs, summing to 94 min.", "r²SCAN relaxation in a fixed cell (127 atoms, 9 k-points, spin-polarised, 12 steps): 22 s on one H100 GPU.", "Together these used 35 vCPU-hours and 46 s of an H100.", "Its runs, timed or not, include those on the perfect crystal, but not any shared ones behind its element's energy."]}}